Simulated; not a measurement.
{"formula": "Zr8FeGa2", "space_group": "C2/m", "property": "orbital make-up of the electronic states", "method": {"name": "r²SCAN, with Löwdin's projections of the states", "program": "our DFT code", "known_error": "In our tests on 61 crystals, our DFT code and VASP agreed within 0.05 eV on a centre and 1 point on a share nine times in ten, but another choice of orbitals often changes a share by 10 to 60% of itself, and typically moves a centre by 0.1 eV, or by 0.3 for an early metal's d and 0.7 for a metal's p."}, "notes": ["Our DFT code projects the states on free atoms' orbitals, made orthogonal by Löwdin's method, and our own script averages over energy, so counts and shares are approximate.", "A shell's centre is the mean energy of the middle 80% of its filled states, over all its element's atoms, and its marks are the means around their 10% and 90% points. Its count includes its share of the bonds, so a formally empty shell has one too.", "Energies are from the Fermi level, and states are counted down to −12 eV, or −17 for Zr 4d, Ga 4s and Ga 4p. A shell may have gaps between its marks, so its centre is a mean and needn't be a level. Weight in a distant band can pull a mark far out, and the centre too.", "Densities of states are of both spins, and are converged to about 5%, except beside narrow peaks and in dips. Those at the Fermi level are averaged over about 0.1 eV, so beside a steep edge they take in its tail.", "The rest of the states lies in shells that aren't named, such as most elements' outer s, or in no orbital, as between the atoms. Most metals' empty p shells aren't projected on, so their neighbours' counts and shares take in part of that weight.", "The remaining notes are on the crystal's structure and ground state.", "r²SCAN puts the magnetic metals Cr, Fe and Co too low in energy beside many of their compounds, so one that has been made can seem unstable, most of all where that element is among its competing phases."], "caution": "The crystal's structure or ground state is in some doubt; see the notes after the results.", "structure": {"cell": {"a": 16.89, "b": 4.273, "c": 6.364, "beta": 97.65}, "sites": [["Zr", "4i", 0.0974, 0, 0.5195], ["Zr", "4i", 0.1443, 0, 0.0299], ["Zr", "4i", 0.2828, 0, 0.6577], ["Zr", "4i", 0.4957, 0, 0.2326], ["Fe", "2a", 0, 0, 0], ["Ga", "4i", 0.3186, 0, 0.2247]], "relaxed_in": "r²SCAN", "starting_structure": "a calculated one from the Alexandria database"}, "values": {"filled_shells": {"Zr 4d": {"electrons_per_atom": 3.1, "centre_eV": -1.56, "lower_mark_eV": -3.4, "upper_mark_eV": -0.3}, "Fe 3d": {"electrons_per_atom": 7.0, "centre_eV": -1.96, "lower_mark_eV": -2.7, "upper_mark_eV": -0.9}, "Ga 4s": {"electrons_per_atom": 1.2, "centre_eV": -6.68, "lower_mark_eV": -7.4, "upper_mark_eV": -4.2}, "Ga 4p": {"electrons_per_atom": 2.5, "centre_eV": -2.15, "lower_mark_eV": -3.7, "upper_mark_eV": -0.6}}, "states_at_the_fermi_level_per_eV_per_atom": 0.79, "mean_states_per_eV_per_atom_in_ranges_from_the_fermi_level": {"−1.5 to 0 eV": 1.05, "−0.3 to 0 eV": 0.92, "0 to 0.3 eV": 0.85, "0 to 1.5 eV": 0.91}, "shares_at_the_fermi_level_percent": {"Zr 4d": 79, "Ga 4p": 6, "Fe 3d": 6, "the rest": 9}, "states_at_the_fermi_level_per_eV_per_atom_of_its_element": {"Zr 4d": 0.86, "Fe 3d": 0.48, "Ga 4s": 0.012, "Ga 4p": 0.26}}, "ground_state": {"method": "r²SCAN", "program": "our DFT code", "energy_above_hull_meV_per_atom": 125, "magnetic_order": "ferrimagnetic", "kind_of_order_is_decided_in_this_method": false}, "notes_on_the_results": {"notes": ["Within 1.5 eV of the Fermi level the density of states, per eV and atom and averaged over about 0.1 eV, is highest (1.31) at −1.25 eV. Within 1.5 eV of the Fermi level it is lowest (0.75) at +0.55 eV.", "The remaining notes are on the crystal's structure and ground state.", "The magnetic order is undecided, since the lowest states are too close to rank with confidence. DFT often gives a metal weak moments that the real one lacks, so this one's may not be real."]}, "run_times": {"this_property": ["Our DFT code, r²SCAN single point with density of states (11 atoms, 486 k-points, 2,816-point k-mesh for the density of states, spin-polarised): 6.8 min on 16 vCPUs (Intel Xeon)."]}}